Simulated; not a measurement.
{"formula": "Mg4RhPt", "space_group": "C2/m", "property": "relaxed structure and formation energy", "method": {"name": "r²SCAN", "program": "our DFT code", "known_error": "On alloys and other crystals with few anions or none in our tests, it missed measured formation enthalpies by 0.05 eV per atom and volumes by 1.5% on average. Its competing phases and elements may have used any of our builds. Put on one zero, their energies agreed within 0.13 meV per atom in nine of ten, but about one magnetic run in fifty ended in another state."}, "notes": ["A learned potential took the relaxation's first steps, and DFT finished it. No distortion of lower symmetry was looked for, except any that an order of spins or orbitals brings, so the crystal may be unstable against one.", "The values with spin–orbit coupling rest on a further run, with no atom moved. All the others leave it out. In our tests on six compounds, our DFT code and VASP differed by 0.01 eV per atom on average in the coupling's effect on the formation energy.", "The hull is built from a list of measured and predicted phases of these elements, in the same method. Most of those were relaxed by a learned potential and then loosely by DFT, which in a few left the potential's cell as it was.", "In our tests the cohesive energies of 22 transition metals missed by 0.4 eV per atom on average, and a compound carries its elements' errors in proportion.", "The states at the Fermi level are averaged over about 0.1 eV.", "A label such as Mg1 counts that element's sites, in the structure's order.", "The formation energy is relative to hcp Mg, fcc Rh and fcc Pt.", "Our list of phases has no other structure of this formula, so none was compared."], "values": {"formation_energy_eV_per_atom": -0.55, "energy_above_hull_meV_per_atom": 34, "cohesive_energy_eV_per_atom": 3.54, "band_gap_eV": 0.0, "states_at_fermi_level_per_eV_per_atom": 0.28, "unenhanced_sommerfeld_coefficient_mJ_per_K2_per_mol_of_atoms": 0.65, "density_g_per_cm3": 6.36, "volume_Å3_per_atom": 17.21, "magnetic_order": "none", "formation_energy_with_spin_orbit_eV_per_atom": -0.536, "band_gap_with_spin_orbit_eV": 0.0, "states_at_fermi_level_with_spin_orbit_per_eV_per_atom": 0.28, "dimensions_of_bonding": 3, "is_polar": false, "nearest_neighbours_Å": {"Mg–Rh": 2.67, "Mg–Pt": 2.69}, "neighbours": {"Mg1": "2 Rh at 2.68 Å, 2 Pt at 2.70 Å and 9 Mg at 2.95 to 3.23 Å", "Mg2": "2 Rh at 2.67 Å, 2 Pt at 2.69 Å and 9 Mg at 2.95 to 3.23 Å", "Rh": "8 Mg (4 at 2.67 and 4 at 2.68 Å) and 2 Pt at 3.12 Å", "Pt": "8 Mg (4 at 2.69 and 4 at 2.70 Å) and 2 Rh at 3.12 Å"}, "shortest_distances_of_other_pairs_Å": {"Rh–Rh": 3.23, "Pt–Pt": 3.23}, "lowest_mixture_of_other_formulas": [{"formula": "Mg2Pt", "space_group": "I4/mcm", "share_of_atoms": 0.5, "formation_energy_eV_per_atom": -0.739, "structure_is_from": "the Materials Project"}, {"formula": "Mg2Rh", "space_group": "I4/mmm", "share_of_atoms": 0.5, "formation_energy_eV_per_atom": -0.429, "structure_is_from": "the Materials Project"}], "energy_above_that_mixture_meV_per_atom": 34}, "structure": {"cell": {"a": 10.702, "b": 3.232, "c": 6.24, "beta": 106.96}, "sites": [["Mg", "4i", 0.3556, 0, 0.1749], ["Mg", "4i", 0.3565, 0, 0.6812], ["Rh", "2a", 0, 0, 0], ["Pt", "2c", 0, 0, 0.5]], "relaxed_in": "r²SCAN", "before_relaxation": {"source": "a calculated one from the Alexandria database", "space_group": "C2/m", "cell": {"a": 10.685, "b": 3.287, "c": 6.275, "beta": 107.15}, "sites": [["Mg", "4i", 0.3548, 0, 0.1748], ["Mg", "4i", 0.3556, 0, 0.6803], ["Rh", "2a", 0, 0, 0], ["Pt", "2c", 0, 0, 0.5]]}}, "notes_on_the_results": {"notes": ["No lower state came from starting with parallel or opposed spins."]}, "run_times": {"relaxation_and_ground_state": ["The learned potential PET-MAD, first guess at the structure, which DFT may not use (6 atoms): 13 s on 4 vCPUs (AMD EPYC).", "Our DFT code, r²SCAN single point, 8 runs (6 atoms): from 8 s (400 k-points, light settings) to 17 s (972 k-points) on 4 vCPUs (AMD EPYC), summing to 98 s.", "Our DFT code, r²SCAN single point, 4 runs (12 atoms, spin-polarised, light settings): from 11 s (200 k-points) to 18 s (240 k-points) on 16 vCPUs (AMD EPYC), summing to 58 s.", "Our DFT code, r²SCAN relaxation, 3 runs (6 atoms): from 6 s (432 k-points, 2 steps) to 15 s (972 k-points, 6 steps) on 16 vCPUs (AMD EPYC), summing to 30 s.", "Our DFT code, r²SCAN single point with band energies (6 atoms, 525 k-points, bands at 516 k-points): 10 s on 16 vCPUs (AMD EPYC).", "Our DFT code, r²SCAN single point with density of states (6 atoms, 225 k-points, 1,800-point k-mesh for the density of states): 7 s on 16 vCPUs (AMD EPYC).", "Our DFT code, r²SCAN+SOC single point with density of states (6 atoms, 225 k-points, 1,800-point k-mesh for the density of states): 26 s on 16 vCPUs (AMD EPYC).", "Together these used 42 vCPU-minutes."]}}